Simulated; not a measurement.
{"formula": "C8H4O4Sn", "space_group": "C2", "property": "Raman spectrum", "method": {"name": "harmonic modes at Γ, from force constants by displacements in r²SCAN+rVV10, and Born charges and Raman tensors by perturbation theory in r²SCAN, with Placzek's formula for a powder's areas at 532 nm and 300 K, off resonance", "program": "The DFT code, with our own scripts for the modes, their symmetries and their areas", "known_error": "In our tests on 40 insulators, half of 110 measured Raman lines were met within 1.4%, and nine in ten within 7%; the line of largest area was the one that is measured strongest in 8 of 10 crystals (whose spectra we took from memory), and no efficiency was set against a measured one."}, "notes": ["Strongest means of largest area. Widths aren't calculated, and a narrow line may stand taller.", "Only a few kinds of bond are examined in naming a mode's motion, so it may also stretch others.", "Polar modes are given at their transverse frequencies, with only the Raman area that is scattered within about 15 cm⁻¹ of those. Their longitudinal and oblique waves scatter at other frequencies, and are left out of the lines, the total and the shares.", "Stability away from Γ wasn't calculated.", "The values leave out spin–orbit coupling.", "The remaining notes are on the crystal's structure and ground state.", "The gap in r²SCAN+rVV10 is typically 20 to 30% too narrow, by our tests."], "caution": "Some of these results are doubtful; see the notes after them.", "structure": {"cell": {"a": 14.114, "b": 4.783, "c": 12.671, "beta": 118.56}, "sites": [["Sn", "4c", 0.1362, -0.0147, 0.045], ["H", "4c", 0.0849, 0.0389, 0.6417], ["H", "4c", 0.0999, 0.2273, 0.473], ["H", "4c", 0.2079, 0.6442, 0.296], ["H", "4c", 0.247, 0.0349, 0.4395], ["C", "4c", 0.0199, 0.3993, 0.1557], ["C", "4c", 0.02, 0.9506, 0.6536], ["C", "4c", 0.0401, 0.6277, 0.244], ["C", "4c", 0.0428, 0.739, 0.7377], ["C", "4c", 0.0839, 0.057, 0.4101], ["C", "4c", 0.1445, 0.7332, 0.3102], ["C", "4c", 0.1572, 0.6424, 0.8043], ["C", "4c", 0.1663, 0.9492, 0.3916], ["O", "4c", 0.0736, 0.2927, 0.8946], ["O", "4c", 0.0969, 0.3326, 0.1366], ["O", "4c", 0.1935, 0.4832, 0.7549], ["O", "4c", 0.2189, 0.742, 0.9101]], "relaxed_in": "r²SCAN+rVV10", "starting_structure": "a measured one from the Crystallography Open Database"}, "values": {"lines_allowed_by_symmetry": 99, "strongest_line_cm-1": 171, "strongest_line_percent_of_area": 8, "strongest_line_efficiency_1e-9_per_cm_per_sr": 160, "total_efficiency_1e-9_per_cm_per_sr": 1900, "lines": [{"frequency_cm-1": 49, "symmetry": "B", "area_percent_of_strongest": null, "kinetic_energy_and_motion": "C 46%, O 45%"}, {"frequency_cm-1": 67, "symmetry": "A", "area_percent_of_strongest": 37, "kinetic_energy_and_motion": "C 37%, O 35%, Sn 23%; turns C₈H₄O₄ groups"}, {"frequency_cm-1": 76, "symmetry": "A", "area_percent_of_strongest": 36, "kinetic_energy_and_motion": "Sn 69%, C 15%"}, {"frequency_cm-1": 77, "symmetry": "B", "area_percent_of_strongest": 23, "kinetic_energy_and_motion": "Sn 68%, O 25%"}, {"frequency_cm-1": 80, "symmetry": "A", "area_percent_of_strongest": 55, "kinetic_energy_and_motion": "O 50%, C 27%, Sn 22%"}, {"frequency_cm-1": 90, "symmetry": "A", "area_percent_of_strongest": 50, "kinetic_energy_and_motion": "O 43%, C 41%"}, {"frequency_cm-1": 92, "symmetry": "B", "area_percent_of_strongest": 2, "kinetic_energy_and_motion": "C 52%, O 31%"}, {"frequency_cm-1": 107, "symmetry": "B", "area_percent_of_strongest": 30, "kinetic_energy_and_motion": "C 46%, O 43%; turns C₈H₄O₄ groups"}, {"frequency_cm-1": 107, "symmetry": "A", "area_percent_of_strongest": 51, "kinetic_energy_and_motion": "O 41%, C 40%, Sn 16%"}, {"frequency_cm-1": 116, "symmetry": "B", "area_percent_of_strongest": 20, "kinetic_energy_and_motion": "C 50%, Sn 23%, O 20%"}, {"frequency_cm-1": 119, "symmetry": "A", "area_percent_of_strongest": 39, "kinetic_energy_and_motion": "C 50%, O 40%; turns C₈H₄O₄ groups"}, {"frequency_cm-1": 129, "symmetry": "B", "area_percent_of_strongest": 5, "kinetic_energy_and_motion": "O 53%, C 40%; turns C₈H₄O₄ groups"}, {"frequency_cm-1": 144, "symmetry": "A", "area_percent_of_strongest": 10, "kinetic_energy_and_motion": "O 45%, C 29%, Sn 23%"}, {"frequency_cm-1": 148, "symmetry": "B", "area_percent_of_strongest": 24, "kinetic_energy_and_motion": "O 45%, Sn 38%, C 16%"}, {"frequency_cm-1": 149, "symmetry": "A", "area_percent_of_strongest": 61, "kinetic_energy_and_motion": "Sn 35%, O 30%, C 30%"}, {"frequency_cm-1": 155, "symmetry": "B", "area_percent_of_strongest": 32, "kinetic_energy_and_motion": "O 47%, C 33%; bends C₈H₄O₄ groups"}, {"frequency_cm-1": 171, "symmetry": "A", "area_percent_of_strongest": 100, "kinetic_energy_and_motion": "C 45%, O 41%; bends C₈H₄O₄ groups"}, {"frequency_cm-1": 179, "symmetry": "B", "area_percent_of_strongest": 10, "kinetic_energy_and_motion": "O 61%, C 23%; bends C₈H₄O₄ groups"}, {"frequency_cm-1": 200, "symmetry": "A", "area_percent_of_strongest": 18, "kinetic_energy_and_motion": "O 55%, C 35%; bends C₈H₄O₄ groups"}, {"frequency_cm-1": 205, "symmetry": "A", "area_percent_of_strongest": 72, "kinetic_energy_and_motion": "C 35%, O 35%, Sn 27%"}, {"frequency_cm-1": 216, "symmetry": "B", "area_percent_of_strongest": 5, "kinetic_energy_and_motion": "O 45%, C 33%, Sn 20%; bends C₈H₄O₄ groups"}, {"frequency_cm-1": 237, "symmetry": "B", "area_percent_of_strongest": 3, "kinetic_energy_and_motion": "O 56%, C 33%; bends C₈H₄O₄ groups"}, {"frequency_cm-1": 243, "symmetry": "A", "area_percent_of_strongest": 20, "kinetic_energy_and_motion": "O 56%, C 36%; bends C₈H₄O₄ groups"}, {"frequency_cm-1": 246, "symmetry": "A", "area_percent_of_strongest": 24, "kinetic_energy_and_motion": "O 61%, C 32%; bends C₈H₄O₄ groups"}, {"frequency_cm-1": 261, "symmetry": "B", "area_percent_of_strongest": 8, "kinetic_energy_and_motion": "O 59%, C 36%; bends C₈H₄O₄ groups"}, {"frequency_cm-1": 301, "symmetry": "B", "area_percent_of_strongest": 1, "kinetic_energy_and_motion": "O 46%, C 45%; bends C₈H₄O₄ groups"}, {"frequency_cm-1": 312, "symmetry": "A", "area_percent_of_strongest": 18, "kinetic_energy_and_motion": "C 46%, O 43%; bends C₈H₄O₄ groups"}, {"frequency_cm-1": 379, "symmetry": "A", "area_percent_of_strongest": "<1", "kinetic_energy_and_motion": "C 46%, O 45%; bends C₈H₄O₄ groups"}, {"frequency_cm-1": 384, "symmetry": "B", "area_percent_of_strongest": 1, "kinetic_energy_and_motion": "C 50%, O 39%; bends C₈H₄O₄ groups"}, {"frequency_cm-1": 407, "symmetry": "A", "area_percent_of_strongest": 16, "kinetic_energy_and_motion": "O 58%, C 34%; bends C₈H₄O₄ groups"}, {"frequency_cm-1": 412, "symmetry": "B", "area_percent_of_strongest": 7, "kinetic_energy_and_motion": "O 62%, C 34%; bends C₈H₄O₄ groups"}, {"frequency_cm-1": 438, "symmetry": "A", "area_percent_of_strongest": 8, "kinetic_energy_and_motion": "C 71%, H 18%; bends C₈H₄O₄ groups"}, {"frequency_cm-1": 439, "symmetry": "B", "area_percent_of_strongest": "<1", "kinetic_energy_and_motion": "C 74%, H 20%; bends C₈H₄O₄ groups"}, {"frequency_cm-1": 475, "symmetry": "B", "area_percent_of_strongest": 3, "kinetic_energy_and_motion": "O 57%, C 38%; bends C₈H₄O₄ groups"}, {"frequency_cm-1": 475, "symmetry": "A", "area_percent_of_strongest": 9, "kinetic_energy_and_motion": "O 57%, C 39%; bends C₈H₄O₄ groups"}, {"frequency_cm-1": 572, "symmetry": "A", "area_percent_of_strongest": "<1", "kinetic_energy_and_motion": "O 54%, C 42%; bends C₈H₄O₄ groups"}, {"frequency_cm-1": 572, "symmetry": "B", "area_percent_of_strongest": "<1", "kinetic_energy_and_motion": "O 54%, C 42%; bends C₈H₄O₄ groups"}, {"frequency_cm-1": 596, "symmetry": "B", "area_percent_of_strongest": "<1", "kinetic_energy_and_motion": "C 61%, O 21%, H 17%; bends C₈H₄O₄ groups"}, {"frequency_cm-1": 598, "symmetry": "A", "area_percent_of_strongest": 1, "kinetic_energy_and_motion": "C 63%, O 20%, H 17%; bends C₈H₄O₄ groups"}, {"frequency_cm-1": 667, "symmetry": "B", "area_percent_of_strongest": 2, "kinetic_energy_and_motion": "C 77%, O 16%; bends C₈H₄O₄ groups"}, {"frequency_cm-1": 668, "symmetry": "A", "area_percent_of_strongest": 2, "kinetic_energy_and_motion": "C 77%, O 17%; bends C₈H₄O₄ groups"}, {"frequency_cm-1": 705, "symmetry": "A", "area_percent_of_strongest": 2, "kinetic_energy_and_motion": "C 63%, O 33%; bends C₈H₄O₄ groups"}, {"frequency_cm-1": 707, "symmetry": "B", "area_percent_of_strongest": 2, "kinetic_energy_and_motion": "C 63%, O 32%; bends C₈H₄O₄ groups"}, {"frequency_cm-1": 714, "symmetry": "B", "area_percent_of_strongest": "<1", "kinetic_energy_and_motion": "C 69%, H 23%; bends C₈H₄O₄ groups"}, {"frequency_cm-1": 716, "symmetry": "A", "area_percent_of_strongest": 1, "kinetic_energy_and_motion": "C 69%, H 24%; bends C₈H₄O₄ groups"}, {"frequency_cm-1": 770, "symmetry": "B", "area_percent_of_strongest": "<1", "kinetic_energy_and_motion": "C 76%; bends C₈H₄O₄ groups"}, {"frequency_cm-1": 771, "symmetry": "A", "area_percent_of_strongest": 2, "kinetic_energy_and_motion": "C 76%; bends C₈H₄O₄ groups"}, {"frequency_cm-1": 792, "symmetry": "B", "area_percent_of_strongest": 2, "kinetic_energy_and_motion": "C 52%, H 41%; bends C₈H₄O₄ groups"}, {"frequency_cm-1": 793, "symmetry": "A", "area_percent_of_strongest": "<1", "kinetic_energy_and_motion": "H 48%, C 47%; bends C₈H₄O₄ groups"}, {"frequency_cm-1": 816, "symmetry": "A", "area_percent_of_strongest": 3, "kinetic_energy_and_motion": "C 68%, H 26%; bends C₈H₄O₄ groups"}, {"frequency_cm-1": 816, "symmetry": "B", "area_percent_of_strongest": "<1", "kinetic_energy_and_motion": "C 65%, H 30%; bends C₈H₄O₄ groups"}, {"frequency_cm-1": 844, "symmetry": "B", "area_percent_of_strongest": 1, "kinetic_energy_and_motion": "O 52%, C 45%; stretches C–C symmetrically"}, {"frequency_cm-1": 850, "symmetry": "A", "area_percent_of_strongest": 56, "kinetic_energy_and_motion": "O 50%, C 47%"}, {"frequency_cm-1": 878, "symmetry": "A", "area_percent_of_strongest": 7, "kinetic_energy_and_motion": "O 49%, C 45%; bends C₈H₄O₄ groups"}, {"frequency_cm-1": 880, "symmetry": "B", "area_percent_of_strongest": "<1", "kinetic_energy_and_motion": "C 48%, O 46%; bends C₈H₄O₄ groups"}, {"frequency_cm-1": 897, "symmetry": "B", "area_percent_of_strongest": "<1", "kinetic_energy_and_motion": "H 61%, C 37%; bends C₈H₄O₄ groups"}, {"frequency_cm-1": 901, "symmetry": "A", "area_percent_of_strongest": 2, "kinetic_energy_and_motion": "H 61%, C 36%; bends C₈H₄O₄ groups"}, {"frequency_cm-1": 983, "symmetry": "A", "area_percent_of_strongest": 2, "kinetic_energy_and_motion": "H 71%, C 29%; bends C₈H₄O₄ groups"}, {"frequency_cm-1": 992, "symmetry": "B", "area_percent_of_strongest": "<1", "kinetic_energy_and_motion": "H 72%, C 28%; bends C₈H₄O₄ groups"}, {"frequency_cm-1": 1017, "symmetry": "B", "area_percent_of_strongest": "<1", "kinetic_energy_and_motion": "H 75%, C 24%; bends C₈H₄O₄ groups"}, {"frequency_cm-1": 1018, "symmetry": "A", "area_percent_of_strongest": 2, "kinetic_energy_and_motion": "H 75%, C 25%; bends C₈H₄O₄ groups"}, {"frequency_cm-1": 1061, "symmetry": "A", "area_percent_of_strongest": 31, "kinetic_energy_and_motion": "C 63%, H 36%; stretches C–C symmetrically"}, {"frequency_cm-1": 1062, "symmetry": "B", "area_percent_of_strongest": 2, "kinetic_energy_and_motion": "C 64%, H 35%; stretches C–C symmetrically"}, {"frequency_cm-1": 1105, "symmetry": "B", "area_percent_of_strongest": "<1", "kinetic_energy_and_motion": "C 65%, H 23%"}, {"frequency_cm-1": 1106, "symmetry": "A", "area_percent_of_strongest": "<1", "kinetic_energy_and_motion": "C 68%, H 18%"}, {"frequency_cm-1": 1159, "symmetry": "B", "area_percent_of_strongest": 2, "kinetic_energy_and_motion": "C 43%, H 43%"}, {"frequency_cm-1": 1163, "symmetry": "A", "area_percent_of_strongest": 6, "kinetic_energy_and_motion": "H 49%, C 39%"}, {"frequency_cm-1": 1179, "symmetry": "A", "area_percent_of_strongest": 12, "kinetic_energy_and_motion": "H 75%, C 21%; bends C₈H₄O₄ groups"}, {"frequency_cm-1": 1181, "symmetry": "B", "area_percent_of_strongest": 1, "kinetic_energy_and_motion": "H 57%, C 33%; bends C₈H₄O₄ groups"}, {"frequency_cm-1": 1186, "symmetry": "A", "area_percent_of_strongest": 10, "kinetic_energy_and_motion": "C 46%, H 40%"}, {"frequency_cm-1": 1189, "symmetry": "B", "area_percent_of_strongest": 6, "kinetic_energy_and_motion": "H 62%, C 30%; bends C₈H₄O₄ groups"}, {"frequency_cm-1": 1289, "symmetry": "A", "area_percent_of_strongest": "<1", "kinetic_energy_and_motion": "H 63%, C 35%; bends C₈H₄O₄ groups"}, {"frequency_cm-1": 1290, "symmetry": "B", "area_percent_of_strongest": "<1", "kinetic_energy_and_motion": "H 62%, C 37%; bends C₈H₄O₄ groups"}, {"frequency_cm-1": 1366, "symmetry": "A", "area_percent_of_strongest": 3, "kinetic_energy_and_motion": "C 96%; stretches C–C antisymmetrically"}, {"frequency_cm-1": 1366, "symmetry": "B", "area_percent_of_strongest": 1, "kinetic_energy_and_motion": "C 96%; stretches C–C antisymmetrically"}, {"frequency_cm-1": 1384, "symmetry": "B", "area_percent_of_strongest": 15, "kinetic_energy_and_motion": "C 71%, O 25%; stretches C–O"}, {"frequency_cm-1": 1387, "symmetry": "A", "area_percent_of_strongest": 9, "kinetic_energy_and_motion": "C 72%, O 24%; stretches C–O"}, {"frequency_cm-1": 1398, "symmetry": "B", "area_percent_of_strongest": 4, "kinetic_energy_and_motion": "C 67%, O 26%; stretches C–O"}, {"frequency_cm-1": 1427, "symmetry": "A", "area_percent_of_strongest": 37, "kinetic_energy_and_motion": "C 65%, O 27%; stretches C–O"}, {"frequency_cm-1": 1462, "symmetry": "B", "area_percent_of_strongest": "<1", "kinetic_energy_and_motion": "C 60%, H 39%; stretches C–C"}, {"frequency_cm-1": 1468, "symmetry": "A", "area_percent_of_strongest": 1, "kinetic_energy_and_motion": "C 59%, H 39%"}, {"frequency_cm-1": 1505, "symmetry": "A", "area_percent_of_strongest": 8, "kinetic_energy_and_motion": "C 70%, H 26%; stretches C–C"}, {"frequency_cm-1": 1508, "symmetry": "B", "area_percent_of_strongest": 2, "kinetic_energy_and_motion": "C 68%, H 31%; stretches C–C"}, {"frequency_cm-1": 1530, "symmetry": "A", "area_percent_of_strongest": 3, "kinetic_energy_and_motion": "C 73%, O 22%; stretches C–O antisymmetrically"}, {"frequency_cm-1": 1572, "symmetry": "B", "area_percent_of_strongest": 2, "kinetic_energy_and_motion": "C 72%, O 27%; stretches C–O antisymmetrically"}, {"frequency_cm-1": 1586, "symmetry": "B", "area_percent_of_strongest": 3, "kinetic_energy_and_motion": "C 75%, O 21%; stretches C–O antisymmetrically"}, {"frequency_cm-1": 1587, "symmetry": "A", "area_percent_of_strongest": 4, "kinetic_energy_and_motion": "C 72%, O 26%; stretches C–O antisymmetrically"}, {"frequency_cm-1": 1606, "symmetry": "A", "area_percent_of_strongest": 18, "kinetic_energy_and_motion": "C 87%; stretches C–C"}, {"frequency_cm-1": 1614, "symmetry": "B", "area_percent_of_strongest": 8, "kinetic_energy_and_motion": "C 84%; stretches C–C"}, {"frequency_cm-1": 1630, "symmetry": "A", "area_percent_of_strongest": 18, "kinetic_energy_and_motion": "C 90%; stretches C–C antisymmetrically"}, {"frequency_cm-1": 1630, "symmetry": "B", "area_percent_of_strongest": 4, "kinetic_energy_and_motion": "C 90%; stretches C–C antisymmetrically"}, {"frequency_cm-1": 3152, "symmetry": "A", "area_percent_of_strongest": 6, "kinetic_energy_and_motion": "H 92%; stretches C–H"}, {"frequency_cm-1": 3155, "symmetry": "B", "area_percent_of_strongest": 4, "kinetic_energy_and_motion": "H 92%; stretches C–H"}, {"frequency_cm-1": 3181, "symmetry": "B", "area_percent_of_strongest": 5, "kinetic_energy_and_motion": "H 92%; stretches C–H"}, {"frequency_cm-1": 3181, "symmetry": "A", "area_percent_of_strongest": 26, "kinetic_energy_and_motion": "H 92%; stretches C–H"}, {"frequency_cm-1": 3193, "symmetry": "B", "area_percent_of_strongest": 2, "kinetic_energy_and_motion": "H 92%; stretches C–H"}, {"frequency_cm-1": 3194, "symmetry": "A", "area_percent_of_strongest": 16, "kinetic_energy_and_motion": "H 92%; stretches C–H"}, {"frequency_cm-1": 3208, "symmetry": "B", "area_percent_of_strongest": "<1", "kinetic_energy_and_motion": "H 92%; stretches C–H"}, {"frequency_cm-1": 3208, "symmetry": "A", "area_percent_of_strongest": 14, "kinetic_energy_and_motion": "H 92%; stretches C–H"}], "optical_modes_by_where_symmetry_allows_them": {"Raman and infrared": "50A + 49B"}, "mean_electronic_permittivity": 3.36}, "ground_state": {"method": "r²SCAN+rVV10", "program": "dft", "energy_above_hull_meV_per_atom": 233, "magnetic_order": "none"}, "notes_on_the_results": {"notes": ["Its lines under 50 cm⁻¹ aren't counted among the strongest, in the shares or in the efficiencies. They lie close to the laser's own line, and their areas go nearly as the inverse square of an unsure frequency. As calculated, and in percent of the strongest line above 50 cm⁻¹, the area is 34 at 49 cm⁻¹.", "The line at 205 cm⁻¹ is 72% as strong as the strongest, so the calculation's error could make them change places.", "For the three strongest lines above 50 cm⁻¹, the sites with at least 15% of the kinetic energy are: O1 (30%) in the A line at 171 cm⁻¹; Sn (27%) and O4 (20%) in the A line at 205 cm⁻¹; Sn (35%) in the A line at 149 cm⁻¹. An element's sites are numbered in the structure's order.", "With a least direct gap of only 2.64 eV in r²SCAN+rVV10, the Raman strengths are rough, and in our test a gap of 1.2 eV gave ZnO the wrong strongest line. They grow fast as a gap narrows, so any error in the gap shows in them, and a laser of 2.33 eV that is near the real gap, or above it, gives other strengths, by resonance."]}, "run_times": {"this_property": ["r²SCAN+rVV10 finite-difference Γ-point phonons with their ground state (34 atoms, 48 k-points): 7.3 min on 16 vCPUs (AMD EPYC).", "r²SCAN DFPT permittivity and Born charges with their ground state (34 atoms, 48 k-points, further k-points of its own for the field's response): 14 s on 16 vCPUs (AMD EPYC).", "r²SCAN DFPT Raman tensors and χ⁽²⁾ with their ground state (34 atoms, 50 k-points, further k-points of its own for the field's response): 2.4 min on 16 vCPUs (AMD EPYC).", "Together these used 2.6 vCPU-hours."]}}